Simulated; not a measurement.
{"formula": "MgZn7Se8", "space_group": "F-43m", "property": "a dopant's or impurity's charge states, levels and formation energy", "of": {"defect": "C on Zn's site", "site": ["Zn", "24g", 0.0001, 0.25, 0.25]}, "series": ["Guests on Zn's site in MgZn7Se8 (F-43m)", "C on Zn's site in different crystals"], "results": {"r²SCAN": {"method": {"name": "r²SCAN supercell at one k-point, searched from several starting structures in PBEsol, corrected for its size, and set against HSE06's band edges, with the energies of the states that are stable or nearly so from a larger supercell of 128 atoms", "program": "VASP 6.6.1 for the supercells and the alignment of the band edges, and our DFT code for the host's permittivities, gap in HSE06 and competing phases, with our own scripts for the search, the relaxations and the size correction", "known_error": "As it's run here, against 16 measured levels of s and p elements on a site (12 in Si or Ge), this method was 0.09 eV off on average, or 7% of the gap (34% at worst), where guessing mid-gap is 31% off. That passed our mark. It gave no value for 2 more. The tests of the method as it's run here weren't blind: the calculation, and our rules for which values count, were refined after results on those cases had been seen, though nothing was fitted to them. Formation energies were checked only for 8 interstitial 3d metals in Si, and were 0.43 eV (16%) from measured ones on average, and mostly too low.", "formation_energies": "They are VASP's, all raised by 0.06 eV, which is our DFT code's difference from it on single points at a charge of +1, each with its own elements. That is because VASP's PAW files here are lighter."}, "values": {"host_band_gap_in_HSE06_eV": 2.5, "stable_charges": [2, 1, 0, -1], "transition_levels": [{"charges": "+2/+1", "above_valence_band_eV": 0.66, "below_conduction_band_eV": 1.83}, {"charges": "+1/0", "above_valence_band_eV": 1.29, "below_conduction_band_eV": 1.21}, {"charges": "0/-1", "above_valence_band_eV": 1.84, "below_conduction_band_eV": 0.66}], "formation_energy_with_fermi_level_at_valence_band_top_eV": {"+2": 3.13, "+1": 3.79, "0": 5.08, "-1": 6.92, "-2": 9.91}, "formation_energy_with_fermi_level_in_mid_gap_eV": 5.04, "growth_for_these_energies": {"favours_the_defect": "most", "chemical_potentials_from_elements_at_0_K_eV": {"C": 0.0, "Zn": -1.67}, "in_equilibrium_with": ["the phases into which the crystal would decompose, in its place", "elemental C", "solid ZnSe from the Materials Project", "solid MgSe₂ from the Materials Project", "solid MgSe from the Materials Project"]}, "unpaired_electrons": {"+2": 0, "+1": 1, "0": 0, "-1": 1}, "capture_of_a_carrier": {"charge_before": 0, "captures": "hole", "zero_phonon_line_eV": 1.29, "relaxation_energy_eV": 0.58, "mean_phonon_energy_meV": 19, "huang_rhys_factor": 29.8, "classical_barrier_to_nonradiative_capture_eV": 0.22, "emission_peak_if_radiative_eV": 0.71, "emission_width_at_300_K_eV": 0.42}}, "bader_charges": {"method": "Bader's partition of r²SCAN's density in our DFT code, on VASP's structures and spins, in units of e. They are usually much smaller than formal charges.", "by_the_cell's_charge": {"+2": {"guest": -0.39, "atom_that_it_replaces": 0.84, "nearest_neighbours": [{"element": "Se", "count": 4, "mean_charge": -0.41, "in_the_perfect_crystal": -0.94}]}, "+1": {"guest": -0.42, "atom_that_it_replaces": 0.84, "nearest_neighbours": [{"element": "Se", "count": 3, "mean_charge": -0.4, "in_the_perfect_crystal": -0.97}]}, "0": {"guest": -0.15, "atom_that_it_replaces": 0.84, "nearest_neighbours": [{"element": "Se", "count": 4, "mean_charge": -0.68, "in_the_perfect_crystal": -0.94}]}, "−1": {"guest": -0.59, "atom_that_it_replaces": 0.84, "nearest_neighbours": [{"element": "Zn", "count": 1, "mean_charge": 0.89, "in_the_perfect_crystal": 0.84}, {"element": "Se", "count": 2, "mean_charge": -0.54, "in_the_perfect_crystal": -1.04}]}}}, "second_code": {"method": "Our DFT code repeated the stable states in r²SCAN as single points on VASP's structures and spins, with its own PAW files and its own energies of the elements. It then searched each for a lower electronic state, with the spin free and the atoms held. The structures, the band edges, any change in a larger supercell and any hydrogen-like estimate are taken from the first calculation, so those aren't checked.", "levels_above_valence_band": {"(+2/+1)": {"VASP_eV": 0.66, "dft_eV": 0.69, "difference_as_percent_of_the_gap": 1.2}, "(+1/0)": {"VASP_eV": 1.29, "dft_eV": 1.29, "difference_as_percent_of_the_gap": 0.3}, "(0/−1)": {"VASP_eV": 1.84, "dft_eV": 1.83, "difference_as_percent_of_the_gap": -0.2}}, "formation_energy_from_the_elements_in_mid_gap": {"VASP_eV": 6.65, "dft_eV": 6.71, "difference_as_percent": 0.9}, "search_by_charge": {"+2": "It found no state more than 0.05 eV lower.", "+1": "It found no state more than 0.05 eV lower.", "0": "It found no state more than 0.05 eV lower.", "−1": "It found no state more than 0.05 eV lower."}}, "g0w0": {"method": "Our DFT code ran G₀W₀ from r²SCAN, without spin–orbit coupling, on the host's own cell, with a k-mesh of 2×2×2, and on the defect's closed shells, with the supercell's 64 sites and one k-point. A closed shell's quasiparticle gives the level with the atoms held, and our own code corrects that for the cell's size, taking its charge as a point. VASP's energy of the relaxation that follows is added where an electron leaves, and subtracted where one arrives. A level that takes several electrons at once is the mean of its steps. These levels weren't converged in the cell's size or checked against measurements, and a d or f level can depend strongly on the functional from which G₀W₀ starts.", "host's_gap_eV": 2.88, "levels": {"(+2/+1)": {"r²SCAN's_level_as_percent_of_HSE06's_gap": 27, "G₀W₀'s_level_above_its_valence_band_eV": 1.04, "as_percent_of_its_gap": 36, "steps": [{"from_charge": 2, "to_charge": 1, "G₀W₀'s_level_with_the_atoms_held_eV": 1.76, "r²SCAN's_relaxation_energy_eV": 0.73, "change_in_a_larger_supercell_eV": 0.01}]}, "(+1/0)": {"r²SCAN's_level_as_percent_of_HSE06's_gap": 52, "G₀W₀'s_level_above_its_valence_band_eV": 1.52, "as_percent_of_its_gap": 53, "steps": [{"from_charge": 0, "to_charge": 1, "G₀W₀'s_level_with_the_atoms_held_eV": 1.0, "r²SCAN's_relaxation_energy_eV": 0.58, "change_in_a_larger_supercell_eV": -0.06}]}, "(0/−1)": {"r²SCAN's_level_as_percent_of_HSE06's_gap": 74, "G₀W₀'s_level_above_its_valence_band_eV": 2.25, "as_percent_of_its_gap": 78, "steps": [{"from_charge": 0, "to_charge": -1, "G₀W₀'s_level_with_the_atoms_held_eV": 3.53, "r²SCAN's_relaxation_energy_eV": 1.34, "change_in_a_larger_supercell_eV": 0.07}]}}}}, "HSE06": {"method": {"name": "HSE06 supercell at one k-point, with the atoms relaxed from where r²SCAN left them after a search in PBEsol, and corrected for its size, with r²SCAN's changes of energy in a larger supercell of 128 atoms", "program": "Our DFT code, after the semilocal runs in VASP 6.6.1, with our own scripts for the search, the relaxations and the size correction", "known_error": "As it's run here, against 18 measured levels of s and p elements on a site (13 in Si or Ge), this method was 0.08 eV off on average, or 9% of the gap (36% at worst), and mostly too high, where guessing mid-gap is 32% off. That passed our mark. The tests of the method as it's run here weren't blind: the calculation, and our rules for which values count, were refined after results on those cases had been seen, though nothing was fitted to them."}, "values": {"host_band_gap_eV": 2.5, "stable_charges": [2, 1, 0, -1], "transition_levels": [{"charges": "+2/+1", "above_valence_band_eV": 0.86, "below_conduction_band_eV": 1.64}, {"charges": "+1/0", "above_valence_band_eV": 1.56, "below_conduction_band_eV": 0.93}, {"charges": "0/-1", "above_valence_band_eV": 1.85, "below_conduction_band_eV": 0.64}]}}, "DD-RSH-CAM": {"method": {"name": "DD-RSH-CAM supercell at one k-point, with the atoms relaxed from where r²SCAN left them after a search in PBEsol, and corrected for its size, with r²SCAN's changes of energy in a larger supercell of 128 atoms", "program": "Our DFT code, after the semilocal runs in VASP 6.6.1, with our own scripts for the search, the relaxations and the size correction", "known_error": "As it's run here, against 16 measured levels of s and p elements on a site (13 in Si or Ge), this method was 0.10 eV off on average, or 10% of the gap (42% at worst), and mostly too high, where guessing mid-gap is 31% off. That passed our mark. It gave no value for 2 more. The tests of the method as it's run here weren't blind: the calculation, and our rules for which values count, were refined after results on those cases had been seen, though nothing was fitted to them."}, "values": {"host_band_gap_eV": 3.2, "stable_charges": [2, 1, 0, -1], "transition_levels": [{"charges": "+2/+1", "above_valence_band_eV": 1.2, "below_conduction_band_eV": 2.0}, {"charges": "+1/0", "above_valence_band_eV": 1.88, "below_conduction_band_eV": 1.32}, {"charges": "0/-1", "above_valence_band_eV": 2.33, "below_conduction_band_eV": 0.88}]}}}, "formation_energy_from_the_elements_in_mid_gap": {"about": "The guest comes from its element at 0 K, and any atom that it replaces returns to its own, so no compound limits their chemical potentials. The Fermi level is in the middle of HSE06's gap, and each method has its own lowest charge there. The elements have r²SCAN's structures and magnetic orders in each method, but for weak moments and moves worth under 0.05 eV, and any change that r²SCAN found in a larger supercell is added in each. Unless it's noted otherwise, the r²SCAN and rev-vdW-DF2 values are VASP's, shifted by our DFT code's difference from it on single points in r²SCAN. The HSE06 value comes from the same code and supercells as its levels, with no dispersion forces. The rev-vdW-DF2 value comes from single points in VASP on r²SCAN's structures and spins, at each charge within 0.5 eV of the lowest in r²SCAN. HSE06's and rev-vdW-DF2's formation energies haven't been checked against measurements. The charge in mid-gap is +1 in r²SCAN, +1 in HSE06, 0 in rev-vdW-DF2.", "r²SCAN": {"program": "VASP, shifted towards our DFT code", "charge": 1, "energy_eV": 6.71}, "HSE06": {"program": "our DFT code", "charge": 1, "energy_eV": 6.76, "by_charge_with_fermi_level_at_valence_band_top_eV": {"+2": 4.65, "+1": 5.51, "0": 7.07, "−1": 8.92}}, "rev-vdW-DF2": {"program": "VASP, shifted towards our DFT code", "charge": 0, "energy_eV": 6.09}, "agreement": {"on_the_sign": "they agree", "spread_eV": 0.67, "spread_as_percent_of_the_mean_size": 10}}, "explaining_quantities": {"about": "These are for the first supercell, and the charges that came out stable, except those whose energy is only an estimate. Each functional relaxes from the last one's structure, and stops once it's predicted to gain under 8 meV more (16 in r²SCAN, after its first step), so distances may be a few hundredths of an Å off its own minimum, or still the last one's. One k-point can split bonds that should be equal, by as much as 6% for a soft centre in a narrow gap, and so a splitting of that size doesn't show a real distortion. A guest's move off its site may be false too. Orbitals are Kohn–Sham ones at the supercell's one k-point, which misses the band edges, and count from that functional's own valence-band top with no correction for the cell's charge, so they aren't transition levels. The nearest atoms needn't all be bonded.", "host_band_edges_on_r²SCAN's_structure_with_the_mean_potentials_aligned": {"r²SCAN": {"valence_band_top_eV": 0.0, "conduction_band_bottom_eV": 1.95}, "HSE06": {"valence_band_top_eV": -0.34, "conduction_band_bottom_eV": 2.15}}, "host_static_permittivity_in_r²SCAN_principal_values": [9.2, 9.2, 9.2], "r²SCAN": {"moments_and_shares": "within VASP's atomic spheres", "nearest_atoms_of_the_replaced_atom_Å": {"Se": [2.45, 2.45, 2.47, 2.47]}, "by_charge": {"+2": {"no_atom_moved_in_this_functional": true, "nearest_atoms_Å": {"Se": [2.05, 2.05, 2.07, 2.07]}, "guest_off_its_site_Å": 0.01, "largest_move_of_a_host_atom_Å": 0.41, "the_cell's_moment_μB": 0, "highest_filled_orbital": {"eV": -0.23, "percent_on_the_guest": 0}, "lowest_empty_orbital": {"eV": 1.28, "percent_on_the_guest": 24}}, "+1": {"nearest_atoms_Å": {"Se": [1.97, 1.97, 1.99, 2.95]}, "guest_off_its_site_Å": 0.51, "largest_move_of_a_host_atom_Å": 0.38, "the_cell's_moment_μB": 1, "moment_on_the_guest_μB": 0.41, "highest_filled_orbital": {"eV": 0.38, "percent_on_the_guest": 30}, "lowest_empty_orbital": {"eV": 1.86, "percent_on_the_guest": 35}}, "0": {"nearest_atoms_Å": {"Se": [2.23, 2.23, 2.25, 2.53]}, "guest_off_its_site_Å": 0.08, "largest_move_of_a_host_atom_Å": 0.24, "the_cell's_moment_μB": 0, "highest_filled_orbital": {"eV": 0.75, "percent_on_the_guest": 19}, "lowest_empty_orbital": {"eV": 2.56, "percent_on_the_guest": 42}}, "-1": {"nearest_atoms_Å": {"Se": [1.95, 1.95], "Zn": [2.02, 3.13]}, "guest_off_its_site_Å": 1.37, "largest_move_of_a_host_atom_Å": 1.35, "the_cell's_moment_μB": 1, "moment_on_the_guest_μB": 0.45, "highest_filled_orbital": {"eV": 0.64, "percent_on_the_guest": 32}, "lowest_empty_orbital": {"eV": 2.67, "percent_on_the_guest": 18}}}}, "HSE06": {"moments_and_shares": "Hirshfeld's and Voronoi's, in our DFT code", "nearest_atoms_of_the_replaced_atom_Å": {"Se": [2.45, 2.45, 2.47, 2.47]}, "by_charge": {"+2": {"nearest_atoms_Å": {"Se": [2.03, 2.03, 2.05, 2.05]}, "guest_off_its_site_Å": 0.01, "largest_move_of_a_host_atom_Å": 0.42, "the_cell's_moment_μB": 0, "highest_filled_orbital": {"eV": -0.24, "percent_on_the_guest": 0}, "lowest_empty_orbital": {"eV": 2.1, "percent_on_the_guest": 16}}, "+1": {"nearest_atoms_Å": {"Se": [1.94, 1.94, 1.95, 3.0]}, "guest_off_its_site_Å": 0.57, "largest_move_of_a_host_atom_Å": 0.41, "the_cell's_moment_μB": 1, "moment_on_the_guest_μB": 0.55, "highest_filled_orbital": {"eV": 0.4, "percent_on_the_guest": 30}, "lowest_empty_orbital": {"eV": 2.44, "percent_on_the_guest": 42}}, "0": {"nearest_atoms_Å": {"Se": [2.21, 2.21, 2.24, 2.52]}, "guest_off_its_site_Å": 0.06, "largest_move_of_a_host_atom_Å": 0.27, "the_cell's_moment_μB": 0, "highest_filled_orbital": {"eV": 0.91, "percent_on_the_guest": 17}, "lowest_empty_orbital": {"eV": 3.21, "percent_on_the_guest": 34}}, "-1": {"nearest_atoms_Å": {"Se": [1.94, 1.94], "Zn": [2.03, 3.12]}, "guest_off_its_site_Å": 1.37, "largest_move_of_a_host_atom_Å": 1.35, "the_cell's_moment_μB": 1, "moment_on_the_guest_μB": 0.65, "highest_filled_orbital": {"eV": 0.65, "percent_on_the_guest": 28}, "lowest_empty_orbital": {"eV": 3.2, "percent_on_the_guest": 49}}}}, "DD-RSH-CAM": {"moments_and_shares": "Hirshfeld's and Voronoi's, in our DFT code", "nearest_atoms_of_the_replaced_atom_Å": {"Se": [2.46, 2.46, 2.47, 2.47]}, "by_charge": {"+2": {"nearest_atoms_Å": {"Se": [2.01, 2.01, 2.02, 2.02]}, "guest_off_its_site_Å": 0.02, "largest_move_of_a_host_atom_Å": 0.46, "the_cell's_moment_μB": 0, "highest_filled_orbital": {"eV": -0.24, "percent_on_the_guest": 0}, "lowest_empty_orbital": {"eV": 2.65, "percent_on_the_guest": 15}}, "+1": {"nearest_atoms_Å": {"Se": [1.94, 1.93, 1.94, 2.93]}, "guest_off_its_site_Å": 0.54, "largest_move_of_a_host_atom_Å": 0.43, "the_cell's_moment_μB": 1, "moment_on_the_guest_μB": 0.56, "highest_filled_orbital": {"eV": 0.41, "percent_on_the_guest": 27}, "lowest_empty_orbital": {"eV": 3.07, "percent_on_the_guest": 38}}, "0": {"nearest_atoms_Å": {"Se": [2.19, 2.19, 2.2, 2.48]}, "guest_off_its_site_Å": 0.07, "largest_move_of_a_host_atom_Å": 0.29, "the_cell's_moment_μB": 0, "highest_filled_orbital": {"eV": 1.1, "percent_on_the_guest": 17}, "lowest_empty_orbital": {"eV": 3.85, "percent_on_the_guest": 34}}, "-1": {"nearest_atoms_Å": {"Se": [1.93, 1.93], "Zn": [2.05, 3.12]}, "guest_off_its_site_Å": 1.36, "largest_move_of_a_host_atom_Å": 1.31, "the_cell's_moment_μB": 1, "moment_on_the_guest_μB": 0.66, "highest_filled_orbital": {"eV": 0.73, "percent_on_the_guest": 20}, "lowest_empty_orbital": {"eV": 3.89, "percent_on_the_guest": 12}}}}}, "structure": {"host": {"relaxed_in": "r²SCAN", "relaxed_by": "our DFT code", "cell": {"a": 11.404}, "sites": [["Mg", "4a", 0, 0, 0], ["Zn", "4b", 0.5, 0.5, 0.5], ["Zn", "24g", 0.0001, 0.25, 0.25], ["Se", "16e", 0.128, 0.128, 0.128], ["Se", "16e", 0.6251, 0.6251, 0.6251]], "starting_structure": "an ordered model of a disordered alloy, made by putting other elements into a structure from the Materials Project or the Crystallography Open Database and relaxing it with the learned potential PET-OMat"}, "defect_in_r²SCAN": {"supercell_vectors_Å": [[0.0, 11.404, 0.0], [-11.404, 0.0, 0.0], [0.0, 0.0, 11.404]], "the_16_nearest_atoms_from_the_guest_by_charge_Å": {"+2": [["Se", 1.21, -1.17, -1.16], ["Se", 1.21, 1.17, 1.18], ["Se", -1.2, -1.19, 1.19], ["Se", -1.2, 1.19, -1.19], ["Mg", -0.05, -2.82, -2.82], ["Mg", -0.05, 2.82, 2.82], ["Zn", 2.81, 2.83, -0.08], ["Zn", 2.81, 0.08, -2.83], ["Zn", 0.07, 2.83, -2.83], ["Zn", 2.82, -2.85, 0.1], ["Zn", 2.82, -0.1, 2.85], ["Zn", -2.84, 2.84, 0.11], ["Zn", -2.85, -0.11, -2.84], ["Zn", 0.07, -2.84, 2.85], ["Zn", -2.84, -2.85, -0.09], ["Zn", -2.84, 0.1, 2.86]], "+1": [["Se", 1.04, 1.35, 0.99], ["Se", 1.04, -0.99, -1.36], ["Se", -1.41, -0.99, 1.0], ["Se", -1.72, 1.69, -1.7], ["Zn", -0.21, -2.59, 2.59], ["Zn", 2.58, -2.62, -0.18], ["Zn", 2.59, 0.17, 2.63], ["Mg", -0.35, -2.5, -3.07], ["Mg", -0.35, 3.07, 2.5], ["Zn", 2.52, 3.1, -0.37], ["Zn", 2.52, 0.38, -3.1], ["Zn", -3.12, -2.56, -0.41], ["Zn", -3.12, 0.41, 2.57], ["Se", 3.99, -1.13, 1.13], ["Se", 1.14, -4.05, 1.17], ["Se", 1.14, -1.17, 4.05]], "0": [["Se", 1.33, -1.3, -1.24], ["Se", 1.33, 1.24, 1.3], ["Se", -1.31, -1.29, 1.3], ["Se", -1.52, 1.43, -1.43], ["Zn", 2.76, 2.81, -0.02], ["Zn", 2.76, 0.02, -2.81], ["Mg", -0.05, -2.78, -2.81], ["Mg", -0.05, 2.81, 2.78], ["Zn", 2.78, -2.84, 0.03], ["Zn", 2.78, -0.03, 2.84], ["Zn", -0.02, -2.81, 2.81], ["Zn", -2.85, -2.8, -0.05], ["Zn", -2.85, 0.05, 2.8], ["Zn", -0.12, 2.84, -2.84], ["Zn", -2.93, 0.05, -2.87], ["Zn", -2.93, 2.87, -0.05]], "-1": [["Se", 0.55, -1.76, -0.65], ["Se", 0.55, 0.65, 1.76], ["Zn", -0.6, 1.36, -1.36], ["Zn", 1.98, 2.36, 0.58], ["Zn", 1.98, -0.58, -2.36], ["Se", -2.94, 1.17, -1.17], ["Se", 3.31, 0.84, -0.84], ["Se", -2.41, -1.9, 1.9], ["Se", 0.38, 3.62, -0.77], ["Se", 0.38, 0.77, -3.62], ["Zn", 1.8, -3.46, 0.72], ["Zn", 1.8, -0.72, 3.46], ["Mg", -1.07, -3.3, -2.13], ["Mg", -1.07, 2.13, 3.3], ["Se", 3.26, -2.01, 2.01], ["Zn", -4.03, 2.3, 0.6]]}}}, "notes": {"on all the methods": ["Charges from +2 to −2 were calculated, in a supercell of 64 atoms whose images lie 11.4 Å apart. There, at one mean-value k-point, away from Γ, VASP relaxed 112 defect structures with PBEsol, and then, with r²SCAN, the best at each charge that the defect held. A relaxation stops, often at its first step in the second functional, once it is predicted to gain under 4 meV more in the first or 8 meV in the second (16 after its first step), and that gain is counted. One that runs out of steps may have up to 50 meV left. The size correction (after Kumagai and Oba) uses a static permittivity of 9.2. Of the structures in PBEsol, 60 began from random distortions on the reported site, at charges of +2, +1, 0, −1 and −2. Where PBEsol left other forms near the best there, the lowest few were relaxed in r²SCAN too. Last, eight in PBEsol began from the best structure of a nearby charge. That stage, with its finds carried to nearby charges, lowered the first supercell's own state by 0.18 eV at +1. Each of two sites of Zn had its own search through the charges. The numbers here are for the site Zn2, on which the defect costs least in r²SCAN, to within 0.05 eV, at a charge of 0.", "The levels on the other site are only for information, and are from r²SCAN's energies in the first supercell, counted from HSE06's valence-band top. On Zn1 it costs 0.05 eV more in mid-gap, and has (+2/+1) at 0.90 eV; (+1/0) at 0.95 eV; (0/−1) at 1.33 eV; (−1/−2) at 2.26 eV.", "Only the nearest neighbours are listed, so longer bonds may be left out.", "An element's sites are numbered in the order in which the structure lists them.", "Every value leaves out spin–orbit coupling, which in r²SCAN narrows the host's gap by 0.12 eV (6%).", "The host was relaxed with its symmetry kept. On a coarser k-mesh that both codes took, VASP's gap with the supercell's PAW files differs from our DFT code's in HSE06 by −0.019 eV (−0.7%), and in DD-RSH-CAM by −0.023 eV (−0.7%).", "DD-RSH-CAM's share of exact exchange comes from the electronic permittivity in r²SCAN, and wasn't made self-consistent. Fitted to the screening in the random-phase approximation on r²SCAN's bands, its inverse range is 1.22 Å⁻¹.", "The search can still miss a lower structure. In 91 settled defects of a random sample, twelve further random starting structures at each charge that they held lowered the least energy at some Fermi level by over 0.1 eV in 11, in r²SCAN's first supercell. The median of those falls was 0.4 eV (17% of the gap), and the largest 1.9 eV. Counting unstable charges too, 27 of 424 states fell by over 0.1 eV. This record's values include no such further random structures.", "At a charge of +1, the stage with random starts replaced the search's earlier state, for a gain of under 0.5 eV. That earlier state didn't go on to any larger supercell or hybrid, where it could be the lower. ", "To scale any error here, 0.1 eV is 4% of this crystal's gap in HSE06. The tests and other runs of ours that the methods' notes cite mostly used earlier builds of the programs."], "on r²SCAN": ["Aligned by the mean electrostatic potential, HSE06's valence-band top lies 0.34 eV below r²SCAN's, and its conduction-band bottom 0.20 eV above r²SCAN's, whose gap is 1.95 eV with the supercell's settings. Unless it is said below, a deep level stays put while those edges move, so its depth changes by that edge's shift.", "With r²SCAN, VASP also relaxed the states that are stable or nearly so in a larger supercell, of 128 atoms whose images lie 16.1 Å apart, and corrected them likewise. That changed their energies by +0.07 eV at +2, +0.08 eV at +1, +0.02 eV at 0 and +0.09 eV at −1. The results include those changes, while the structures and the relaxation that follows a capture are the first cell's. Any other charge takes the change of the nearest one that was repeated. Counting from the valence-band top, the first cell alone gave (+2/+1) at 0.66 eV; (+1/0) at 1.35 eV; (0/−1) at 1.77 eV.", "At a charge of +2, it has 4 Se at 2.06 Å, where Zn had 4 Se at 2.46 Å. At a charge of +1, with one unpaired electron and 68% of the atoms' spin on one C, it has 3 Se at 1.98 Å, where Zn had 4 Se at 2.46 Å (of which 1 Se is now 2.95 Å away), and lies 0.5 Å off the site. At a charge of 0, it has 4 Se at 2.23 to 2.53 Å, where Zn had 4 Se at 2.46 Å. At a charge of −1, with one unpaired electron and 83% of the atoms' spin on one C, it has 2 Se at 1.95 Å and 1 Zn at 2.02 Å, where Zn had 4 Se at 2.46 Å (of which 2 Se are now 3.37 to 3.61 Å away), and lies 1.4 Å off the site, and one Zn atom has moved 1.3 Å towards the defect's site.", "At a charge of −2 it or the atoms near it can rearrange, but the best such structure that was found misses being stable by 0.50 eV where it comes nearest: it has 1 Zn at 2.00 Å and 2 Se at 2.05 Å, where Zn had 4 Se at 2.46 Å (of which 2 Se are now 3.25 Å away), and lies 0.9 Å off the site, and one Zn atom has moved 1.5 Å towards the defect's site.", "These energies put the crystal 8 meV per atom above its competing phases of other formulas, which is within the functional's error, so it is taken as level with them, which narrows the chemical potentials' range or fixes them.", "At a charge of 0 the defect can capture a hole from the valence-band top, which frees 1.29 eV. The atoms then move, by 4.0 amu^½ Å in mass-weighted distance, and give 0.58 eV to phonons, so the emission peaks at 0.71 eV. Of that relaxation, 0.08 eV is the correction for the cell's size, mostly for the ions' polarisation beyond it. The motion and its forces are only those within the cell. By the forces that set off that motion, the phonons' mean energy is 19 meV, and so the Huang–Rhys factor is 30. That makes the band 0.25 eV wide at half its height in the cold, and 0.42 eV at 300 K. The two states' parabolas cross 0.22 eV up, which is the classical barrier to capture without light. Any error in HSE06's gap passes into these energies. Stiff modes rule the phonons' mean energy, so the Huang–Rhys factor is a lower bound. In our tests of an earlier version of this method in GaN, emission peaks were 0.15 to 0.9 eV too low, or 4 to 26% of its gap.", "HSE06 often makes so wide a gap too narrow, by a few tenths of an eV or, in the widest, by over 2 eV, so levels may lie further from one edge or both than is given, and one just inside the true gap may be missed. The edges' error also passes into the formation energies of charged states, and of those with a shallow or localised carrier.", "The chemical potentials rest on energies at 0 K in r²SCAN, by our DFT code, of the elements, the host and any competing phases, each relaxed within its symmetry and searched for lower magnetic states in small cells. Those phases were picked from lists of known and predicted crystals by earlier calculations and learned potentials' estimates, so one may have been missed. Unmeasured cells that seem to be only the host with a little of the guest weren't counted."], "on HSE06": ["Our DFT code then relaxed the perfect cell and five of the defect's structures in HSE06, on the same lattice. The perfect cell's atoms hardly moved. The valence-band top and the gap of 2.50 eV are HSE06's by our DFT code for the crystal's own cell, whose atoms were relaxed likewise, but on a k-mesh and with its symmetry kept. That hardly changed the gap.", "At each structure's end our DFT code searched for a lower electronic state, with the net spin free. The atoms were held in that search, so it can miss a state that is lower only once they have moved. For the states that count it found none more than 0.03 eV lower.", "With r²SCAN, VASP also relaxed the states that are stable or nearly so in a larger supercell, of 128 atoms whose images lie 16.1 Å apart, and corrected them likewise. That changed their energies by +0.07 eV at +2, +0.08 eV at +1, +0.02 eV at 0 and +0.09 eV at −1. HSE06 wasn't run in that cell, and its energies at those charges are given the same changes. Any other charge takes the change of the nearest one that was repeated.", "Counting from the valence-band top, the study from r²SCAN's energies, in the same gap, has (+2/+1) at 0.66 eV; (+1/0) at 1.29 eV; (0/−1) at 1.84 eV.", "At a charge of +2, it has 4 Se at 2.04 Å, where Zn had 4 Se at 2.46 Å. At a charge of +1, with one unpaired electron and 56% of the atoms' spin on one C, it has 3 Se at 1.94 Å, where Zn had 4 Se at 2.46 Å (of which 1 Se is now 3.00 Å away), and lies 0.6 Å off the site. At a charge of 0, it has 4 Se at 2.21 to 2.52 Å, where Zn had 4 Se at 2.46 Å. At a charge of −1, with one unpaired electron and 65% of the atoms' spin on one C, it has 2 Se at 1.94 Å and 1 Zn at 2.03 Å, where Zn had 4 Se at 2.46 Å (of which 2 Se are now 3.38 to 3.58 Å away), and lies 1.4 Å off the site, and one Zn atom has moved 1.3 Å towards the defect's site.", "At a charge of −2 it can rearrange, but the best such structure that was found misses being stable by 0.53 eV where it comes nearest: it has 1 Zn at 2.00 Å and 2 Se at 2.04 Å, where Zn had 4 Se at 2.46 Å (of which 2 Se are now 3.21 to 3.27 Å away), and lies 0.9 Å off the site, and one Zn atom has moved 1.5 Å towards the defect's site.", "The defect's own relaxation in HSE06 gained 0.02 eV at +2, 0.05 eV at +1, 0.02 eV at 0, 0.02 eV at −1 and 0.01 eV at −2.", "The atoms then move, by 4.3 amu^½ Å in mass-weighted distance, and give 0.82 eV to phonons, so the emission peaks at 0.74 eV. Of that relaxation, 0.08 eV is the correction for the cell's size, mostly for the ions' polarisation beyond it. The motion and its forces are only those within the cell. By the forces that set off that motion, the phonons' mean energy is 22 meV, and so the Huang–Rhys factor is 38. That makes the band 0.31 eV wide at half its height in the cold, and 0.50 eV at 300 K. The two states' parabolas cross 0.17 eV up, which is the classical barrier to capture without light. Any error in HSE06's gap passes into these energies. Stiff modes rule the phonons' mean energy, so the Huang–Rhys factor is a lower bound. This hybrid's light, as it's calculated here, wasn't checked against measurement.", "HSE06 often makes so wide a gap too narrow, by a few tenths of an eV or, in the widest, by over 2 eV, so levels may lie further from one edge or both than is given, and one just inside the true gap may be missed."], "on DD-RSH-CAM": ["Our DFT code then relaxed the perfect cell and five of the defect's structures in DD-RSH-CAM, on the same lattice. The perfect cell's atoms moved by up to 0.01 Å, which gained 0.01 eV, and the defect's structures were given the same moves beforehand. The valence-band top and the gap of 3.20 eV are DD-RSH-CAM's by our DFT code for the crystal's own cell, whose atoms were relaxed likewise, but on a k-mesh and with its symmetry kept. That hardly changed the gap. DD-RSH-CAM's share of exact exchange falls from 100% at short range to 16% at long range, which is the inverse of the crystal's electronic permittivity, and is half way between at 0.4 Å.", "At each structure's end our DFT code searched for a lower electronic state, with the net spin free. The atoms were held in that search, so it can miss a state that is lower only once they have moved. For the states that count it found none more than 0.03 eV lower.", "With r²SCAN, VASP also relaxed the states that are stable or nearly so in a larger supercell, of 128 atoms whose images lie 16.1 Å apart, and corrected them likewise. That changed their energies by +0.07 eV at +2, +0.08 eV at +1, +0.02 eV at 0 and +0.09 eV at −1. DD-RSH-CAM wasn't run in that cell, and its energies at those charges are given the same changes. Any other charge takes the change of the nearest one that was repeated.", "Counting from the valence-band top, the study from r²SCAN's energies, in HSE06's gap of 2.5 eV, has (+2/+1) at 0.66 eV; (+1/0) at 1.29 eV; (0/−1) at 1.84 eV. That puts (+2/+1) 1.83 eV, (+1/0) 1.21 eV and (0/−1) 0.66 eV below HSE06's conduction-band bottom.", "At a charge of +2, it has 4 Se at 2.02 Å, where Zn had 4 Se at 2.46 Å. At a charge of +1, with one unpaired electron and 56% of the atoms' spin on one C, it has 3 Se at 1.94 Å, where Zn had 4 Se at 2.46 Å (of which 1 Se is now 2.93 Å away), and lies 0.5 Å off the site. At a charge of 0, it has 4 Se at 2.19 to 2.48 Å, where Zn had 4 Se at 2.46 Å. At a charge of −1, with one unpaired electron and 66% of the atoms' spin on one C, it has 2 Se at 1.93 Å and 1 Zn at 2.05 Å, where Zn had 4 Se at 2.46 Å (of which 2 Se are now 3.35 to 3.54 Å away), and lies 1.4 Å off the site, and one Zn atom has moved 1.3 Å towards the defect's site.", "At a charge of −2 it can rearrange, but the best such structure that was found misses being stable by 0.28 eV where it comes nearest: it has 1 Zn at 2.02 Å and 2 Se at 2.03 Å, where Zn had 4 Se at 2.46 Å (of which 2 Se are now 3.17 to 3.26 Å away), and lies 0.9 Å off the site, and one Zn atom has moved 1.5 Å towards the defect's site.", "The defect's own relaxation in DD-RSH-CAM gained 0.05 eV at +2, 0.06 eV at +1, 0.04 eV at 0, 0.06 eV at −1 and 0.04 eV at −2.", "Of that relaxation, 0.09 eV is the correction for the cell's size, mostly for the ions' polarisation beyond it. The motion and its forces are only those within the cell. By the forces that set off that motion, the phonons' mean energy is 22 meV, and so the Huang–Rhys factor is 35. That makes the band 0.30 eV wide at half its height in the cold, and 0.48 eV at 300 K. The two states' parabolas cross 0.42 eV up, which is the classical barrier to capture without light. Any error in DD-RSH-CAM's gap passes into these energies. Stiff modes rule the phonons' mean energy, so the Huang–Rhys factor is a lower bound. This hybrid's light, as it's calculated here, wasn't checked against measurement."]}, "run_times": ["HSE06 single point, with a search for lower states, in our DFT code, 2 runs (64 atoms): 351 to 1,324 s each on 8 vCPUs (AMD EPYC, Intel Xeon).", "HSE06 relaxation, with a search for lower states, in our DFT code, 6 runs (64 atoms): 136 to 1,516 s each on 8 vCPUs (AMD EPYC, Intel Xeon).", "HSE06 band edges of the host in our DFT code, 2 runs (16 atoms): 51 to 56 s each on 16 vCPUs (AMD EPYC, Intel Xeon).", "HSE06 relaxation of the host's own cell in our DFT code (16 atoms): 105 s on 8 vCPUs (Intel Xeon).", "DD-RSH-CAM single point, with a search for lower states, in our DFT code, 2 runs (64 atoms): 896 to 1,074 s each on 8 vCPUs (Intel Xeon).", "DD-RSH-CAM relaxation, with a search for lower states, in our DFT code, 6 runs (64 atoms): 372 to 2,622 s each on 8 vCPUs (AMD EPYC, Intel Xeon).", "DD-RSH-CAM band edges of the host in our DFT code, 2 runs (16 atoms): 73 to 107 s each on 16 vCPUs (AMD EPYC).", "DD-RSH-CAM relaxation of the host's own cell in our DFT code (16 atoms): 224 s on 8 vCPUs (Intel Xeon).", "HSE06 single point of a reference in our DFT code, 2 runs (2 to 4 atoms): 16 to 23 s each on 8 vCPUs (AMD EPYC).", "r²SCAN single point, with a search for lower states, in our DFT code, 5 runs (64 atoms): 77 to 223 s each on 8 vCPUs (AMD EPYC, Intel Xeon).", "r²SCAN single point of a reference in our DFT code, 2 runs (2 to 4 atoms): 4 to 5 s each on 8 vCPUs (AMD EPYC).", "G₀W₀ of the host in our DFT code (16 atoms): 23 s on 16 vCPUs (AMD EPYC).", "G₀W₀ of a doped supercell in our DFT code, 2 runs (64 atoms): 216 to 620 s each on 16 vCPUs (AMD EPYC)."]}